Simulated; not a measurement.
{"material": "amorphous SiO₂/largely crystalline HfO₂ with an oxide layer of 50% Dy and 50% Pa", "family": "dipole layers between amorphous silica and largely crystalline hafnia", "design": {"dopant": "Dy", "codopant": "Pa", "share": 50}, "added_cations_1e14_per_cm2": {"Dy": 3.63, "Pa": 3.63}, "method": "Learned potentials made this structure. NEP89 quenched the two films, and PET-MAD relaxed them, and then, with every mass set to 25 u, melted the middle of the stack at 5000 K, held it at 3200 K for 4.5 ps, cooled it to 1400 K in 9 ps and then to 100 K, and relaxed it. r²SCAN in our DFT code at 500 eV (PAW, Γ point, dipole correction) then relaxed it for up to 12 steps, towards 0.12 eV/Å. Atoms tagged 0 stayed where the potentials put them, and those tagged 2 moved as one body. The undoped stacks' and crystalline oxides' values were calculated beforehand in our DFT code, with the same PAW files. A threshold shift is the vacuum step of a blank, which is the same stack with a layer of HfO₂, less this stack's. The learned potential is poor for open 4f shells, so it melted Y in place of Dy, and only the DFT relaxation tells the two apart. There Dy is trivalent, with its 4f electrons held in the core, so their levels are left out of the gap.", "check_against_measurements": "This method missed its check: for six elements, differences between mean shifts were 0.32 V off, where 0.25 was allowed and predicting no change gives 0.44. That supports a large change's direction, and not its size. The other quantities are unchecked. Measured with Dy alone, in other stacks: about −0.25 V from a 1 nm cap, of which an unknown share reached the interface (Van Elshocht et al., Journal of Vacuum Science and Technology B 27, 209, 2009). No measured shift was compared for Pa.", "limits": "There is no silicon channel, gate metal or fixed charge, and the layer was put at the interface by hand. The potentials have no explicit long-range electrostatics. PET-MAD's energies favour large dipoles more than r²SCAN's do, so it probably exaggerates differences between layers. The slab's free faces can set its gap. The melt's height is fixed by an assumed volume for each oxide, which the added thickness mostly repeats.", "note": "This is one small glass. Its step scatters from glass to glass by 0.6 to 1.2 V, depending on the layer, so only the mean of many is a prediction. A state's shares are as our DFT code divides it among the atoms, and another division would give other shares.", "caution": "Some of these results are doubtful; see the notes after them.", "zero_of_the_shifts": "The blank only adds HfO₂ to HfO₂, which should shift nothing, yet its vacuum step lies 0.26 ± 0.05 V from that of the stack with no layer, for an unknown cause. So the zero of these shifts is unsure by about that much, and those from the blank were mostly more negative than the measured ones. This layer's mean shift is negative from the blank and positive from the stack with no layer, so the calculation doesn't show which way it moves a threshold.", "threshold_shift_of_all_cells_V": {"mean": -0.192, "standard_error": 0.068, "cells": 128, "mean_from_the_stack_with_no_layer": 0.073}, "r2SCAN": {"vacuum_step_hafnia_less_silica_eV": -0.968, "slab_gap_eV": 2.684, "highest_filled_state_shares": {"Si": 0.0, "O": 0.93, "Hf": 0.03, "Dy": 0.01, "Pa": 0.03}, "lowest_empty_state_shares": {"Si": 0.0, "O": 0.11, "Hf": 0.0, "Dy": 0.0, "Pa": 0.88}, "threshold_shift_V": 0.347, "largest_force_left_eV_per_angstrom": 0.112, "dopants": {"Dy": {"effective_coordination_number": 5.34, "oxygen_bond_angstrom": 2.257, "share_of_its_oxygens_on_Si": 0.37, "share_of_its_oxygens_on_Hf": 0.58}, "Pa": {"effective_coordination_number": 5.68, "oxygen_bond_angstrom": 2.197, "share_of_its_oxygens_on_Si": 0.28, "share_of_its_oxygens_on_Hf": 0.68}}, "Si_O_Si_bridges": 41, "oxygens_on_one_Si": 14, "O_O_bonds": 0}, "structure_from_the_learned_potentials": {"cell_angstrom": [10.5, 10.5, 30.0], "elements": "Si O O Si Si O O O O Si O O O Si O Si O Si O O O O Si O Si Si Si Si O O Si O O O Si Si Si Si O O O O Si O O O Si O O O O O O O O Si O O O O O O O O O Si O Si O Si O Si O O O Hf O O Hf O Hf Hf Hf O O Hf Hf O Hf O O O Hf O Hf O O O O O Hf Hf O O Hf O Hf O O O O O O Hf Hf O O Hf O O O O O Hf O Hf O O O Hf O Hf O O O Hf Hf O O Hf O O O O O Dy O O O O O O O Pa O Pa Dy Pa O O Dy Dy O O O O O Pa", "tags": "011110101110101011011100011100110011010010000101001111111101111000100001212211212121211222211211112122212211112111122122121122222212211212112121111111111111111111111111", "positions_angstrom": [[6.169, 8.598, 8.63], [0.08, 10.158, 12.018], [9.193, 5.256, 12.256], [10.025, 9.664, 10.62], [2.931, 7.877, 15.761], [3.147, 6.063, 6.87], [1.247, 4.844, 10.721], [7.966, 6.501, 6.127], [5.614, 8.331, 10.136], [7.724, 5.533, 11.62], [6.981, 4.069, 11.558], [3.481, 0.656, 8.29], [7.223, 6.636, 15.369], [1.668, 5.991, 7.56], [3.348, 1.372, 15.454], [1.436, 3.488, 6.261], [1.175, 0.398, 14.169], [3.742, 3.697, 13.253], [7.749, 8.847, 8.821], [3.088, 3.939, 14.72], [5.09, 1.367, 10.261], [1.616, 7.135, 11.617], [9.06, 3.06, 6.607], [9.16, 4.525, 7.251], [2.323, 1.757, 8.478], [10.249, 10.364, 13.598], [6.631, 3.295, 12.947], [1.826, 7.849, 10.145], [2.502, 4.258, 5.248], [5.231, 5.897, 5.47], [8.424, 7.554, 9.598], [9.607, 9.027, 14.186], [0.892, 1.212, 8.999], [1.892, 6.64, 9.04], [4.491, 8.685, 11.284], [1.799, 5.585, 12.027], [6.396, 6.218, 6.614], [2.296, 0.177, 15.306], [6.425, 4.864, 7.551], [9.197, 1.808, 7.64], [9.027, 0.208, 17.086], [5.918, 7.503, 7.47], [6.14, 3.351, 6.974], [2.119, 2.193, 6.925], [5.834, 2.175, 8.044], [2.476, 2.865, 9.677], [3.899, 4.96, 5.898], [3.167, 8.712, 10.332], [10.445, 3.09, 5.666], [4.702, 3.563, 6.225], [4.451, 7.3, 15.8], [3.773, 2.273, 12.469], [10.063, 3.12, 9.883], [9.295, 1.21, 13.759], [6.243, 1.753, 12.64], [4.899, 1.224, 11.851], [4.637, 10.153, 12.04], [9.239, 0.436, 9.932], [7.493, 2.953, 6.092], [7.764, 3.511, 14.063], [7.587, 6.303, 10.213], [0.702, 8.947, 9.739], [7.564, 8.602, 18.853], [9.209, 6.753, 8.458], [0.376, 6.528, 6.64], [5.028, 0.92, 8.708], [9.089, 8.326, 10.874], [9.854, 1.72, 9.123], [5.696, 10.062, 8.208], [9.309, 6.097, 7.01], [1.32, 4.409, 7.621], [1.102, 3.275, 10.52], [7.373, 10.116, 22.934], [0.909, 2.604, 11.99], [2.12, 2.381, 24.7], [5.624, 3.752, 23.224], [0.263, 0.684, 18.992], [0.745, 5.751, 19.691], [3.875, 6.336, 24.327], [2.379, 4.842, 17.044], [2.123, 3.751, 23.227], [7.873, 4.978, 16.476], [9.123, 9.002, 23.227], [2.236, 8.058, 17.204], [5.626, 5.191, 24.751], [7.355, 7.76, 20.657], [0.213, 7.48, 20.589], [7.372, 7.59, 22.743], [0.375, 6.338, 24.327], [0.37, 7.59, 22.743], [9.123, 7.632, 24.7], [5.618, 8.719, 21.183], [8.934, 10.164, 19.111], [5.625, 10.441, 24.75], [2.137, 4.321, 19.046], [2.02, 0.695, 20.807], [6.153, 5.517, 17.53], [5.732, 0.948, 20.893], [2.12, 7.631, 24.702], [0.11, 3.312, 19.004], [2.122, 9.002, 23.228], [7.375, 6.337, 24.326], [3.868, 7.59, 22.744], [9.125, 8.866, 21.08], [0.373, 1.088, 24.325], [0.373, 10.115, 22.937], [1.276, 5.124, 15.391], [0.974, 5.079, 13.319], [2.171, 8.296, 20.792], [9.016, 0.962, 20.753], [0.369, 2.339, 22.741], [4.338, 8.246, 18.776], [2.103, 2.485, 17.832], [5.556, 4.687, 19.287], [9.286, 4.787, 19.535], [9.123, 10.44, 24.75], [3.867, 2.339, 22.741], [3.608, 2.953, 16.602], [0.375, 4.866, 22.937], [2.124, 10.44, 24.751], [7.444, 3.815, 19.251], [5.621, 2.382, 24.696], [8.919, 6.36, 20.711], [4.114, 7.428, 20.51], [2.126, 5.189, 24.752], [3.874, 1.088, 24.325], [9.12, 2.382, 24.696], [3.874, 4.866, 22.937], [5.621, 7.632, 24.698], [9.124, 3.753, 23.225], [5.621, 2.673, 16.506], [7.374, 1.089, 24.323], [3.873, 10.115, 22.937], [9.172, 3.461, 21.158], [2.078, 3.324, 20.907], [5.623, 9.003, 23.226], [0.331, 1.965, 20.626], [7.369, 2.342, 22.74], [5.623, 3.514, 21.064], [7.356, 2.205, 20.59], [9.124, 5.191, 24.75], [9.722, 5.422, 15.278], [7.374, 4.868, 22.935], [8.949, 5.733, 17.838], [5.98, 6.342, 20.331], [5.318, 6.467, 13.961], [5.323, 4.099, 13.566], [0.542, 3.121, 15.199], [7.098, 6.532, 12.731], [3.602, 5.596, 19.767], [8.496, 2.976, 16.661], [3.713, 0.385, 18.726], [1.454, 0.106, 16.702], [7.171, 1.216, 16.59], [7.364, 1.081, 18.828], [9.928, 3.247, 13.42], [8.929, 7.01, 13.951], [3.905, 1.644, 20.504], [3.307, 4.988, 12.339], [4.484, 7.628, 12.454], [5.982, 7.908, 17.313], [0.083, 1.903, 17.112], [4.158, 3.316, 18.74], [2.04, 6.867, 14.87], [6.266, 9.958, 16.434], [3.07, 9.304, 15.014], [0.106, 8.638, 18.967], [2.079, 9.639, 18.652]]}, "structure_after_r2SCAN": {"cell_angstrom": [10.5, 10.5, 30.0], "elements": "Si O O Si Si O O O O Si O O O Si O Si O Si O O O O Si O Si Si Si Si O O Si O O O Si Si Si Si O O O O Si O O O Si O O O O O O O O Si O O O O O O O O O Si O Si O Si O Si O O O Hf O O Hf O Hf Hf Hf O O Hf Hf O Hf O O O Hf O Hf O O O O O Hf Hf O O Hf O Hf O O O O O O Hf Hf O O Hf O O O O O Hf O Hf O O O Hf O Hf O O O Hf Hf O O Hf O O O O O Dy O O O O O O O Pa O Pa Dy Pa O O Dy Dy O O O O O Pa", "tags": "011110101110101011011100011100110011010010000101001111111101111000100001212211212121211222211211112122212211112111122122121122222212211212112121111111111111111111111111", "positions_angstrom": [[6.169, 8.598, 8.63], [0.144, 10.156, 12.026], [9.288, 5.178, 12.298], [10.071, 9.67, 10.628], [3.109, 7.76, 15.778], [3.147, 6.063, 6.87], [1.264, 4.827, 10.743], [7.966, 6.501, 6.127], [5.641, 8.308, 10.137], [7.837, 5.506, 11.644], [7.064, 4.058, 11.554], [3.481, 0.656, 8.29], [7.384, 6.453, 15.421], [1.668, 5.991, 7.56], [3.474, 1.276, 15.376], [1.436, 3.488, 6.261], [1.279, 0.221, 14.234], [3.808, 3.669, 13.231], [7.749, 8.847, 8.821], [3.23, 3.881, 14.734], [5.102, 1.351, 10.261], [1.638, 7.098, 11.649], [9.06, 3.06, 6.607], [9.16, 4.525, 7.251], [2.323, 1.757, 8.478], [10.34, 10.289, 13.619], [6.695, 3.263, 12.921], [1.854, 7.824, 10.176], [2.502, 4.258, 5.248], [5.231, 5.897, 5.47], [8.444, 7.566, 9.605], [9.673, 8.94, 14.149], [0.892, 1.212, 8.999], [1.892, 6.64, 9.04], [4.546, 8.638, 11.316], [1.838, 5.544, 12.047], [6.396, 6.218, 6.614], [2.461, 0.034, 15.312], [6.425, 4.864, 7.551], [9.197, 1.808, 7.64], [9.259, -0.013, 17.108], [5.918, 7.503, 7.47], [6.14, 3.351, 6.974], [2.119, 2.193, 6.925], [5.834, 2.175, 8.044], [2.464, 2.861, 9.681], [3.899, 4.96, 5.898], [3.205, 8.66, 10.391], [10.445, 3.09, 5.666], [4.702, 3.563, 6.225], [4.626, 7.176, 15.847], [3.813, 2.238, 12.466], [10.068, 3.135, 9.846], [9.441, 1.163, 13.856], [6.299, 1.728, 12.6], [4.936, 1.188, 11.848], [4.699, 10.117, 12.053], [9.262, 0.439, 9.955], [7.493, 2.953, 6.092], [7.811, 3.467, 14.056], [7.66, 6.295, 10.256], [0.756, 8.95, 9.764], [7.814, 8.362, 18.878], [9.209, 6.753, 8.458], [0.376, 6.528, 6.64], [5.028, 0.92, 8.708], [9.125, 8.344, 10.861], [9.854, 1.72, 9.123], [5.696, 10.062, 8.208], [9.309, 6.097, 7.01], [1.32, 4.409, 7.621], [1.085, 3.262, 10.53], [7.622, 9.82, 22.962], [0.844, 2.6, 11.997], [2.368, 2.085, 24.728], [5.872, 3.456, 23.253], [0.532, 0.453, 18.99], [0.957, 5.5, 19.709], [4.124, 6.04, 24.355], [2.572, 4.721, 17.086], [2.372, 3.455, 23.255], [8.006, 4.707, 16.44], [9.371, 8.706, 23.255], [2.414, 7.947, 17.212], [5.875, 4.894, 24.779], [7.61, 7.52, 20.683], [0.45, 7.227, 20.616], [7.62, 7.294, 22.771], [0.624, 6.041, 24.355], [0.619, 7.293, 22.771], [9.372, 7.336, 24.728], [5.866, 8.441, 21.214], [9.215, 9.893, 19.109], [5.874, 10.145, 24.778], [2.354, 4.112, 19.054], [2.29, 0.426, 20.778], [6.306, 5.211, 17.5], [5.964, 0.713, 20.91], [2.369, 7.335, 24.73], [0.336, 3.059, 19.014], [2.371, 8.705, 23.257], [7.624, 6.041, 24.354], [4.117, 7.293, 22.772], [9.37, 8.604, 21.115], [0.622, 0.792, 24.353], [0.622, 9.819, 22.965], [1.471, 5.004, 15.453], [1.078, 5.006, 13.373], [2.401, 8.044, 20.827], [9.272, 0.691, 20.754], [0.618, 2.043, 22.769], [4.453, 8.082, 18.83], [2.329, 2.327, 17.787], [5.787, 4.431, 19.299], [9.498, 4.523, 19.541], [9.372, 10.144, 24.779], [4.115, 2.043, 22.769], [3.815, 2.796, 16.576], [0.624, 4.57, 22.966], [2.373, 10.144, 24.779], [7.665, 3.538, 19.286], [5.869, 2.086, 24.724], [9.146, 6.105, 20.699], [4.338, 7.189, 20.541], [2.375, 4.893, 24.78], [4.122, 0.792, 24.353], [9.369, 2.086, 24.724], [4.122, 4.569, 22.965], [5.87, 7.336, 24.727], [9.372, 3.457, 23.253], [5.806, 2.389, 16.524], [7.623, 0.792, 24.352], [4.121, 9.819, 22.965], [9.425, 3.19, 21.173], [2.324, 3.054, 20.908], [5.871, 8.707, 23.254], [0.581, 1.707, 20.637], [7.618, 2.045, 22.768], [5.845, 3.257, 21.076], [7.606, 1.917, 20.612], [9.373, 4.895, 24.779], [9.84, 5.164, 15.23], [7.623, 4.572, 22.963], [9.131, 5.402, 17.807], [6.226, 6.16, 20.182], [5.454, 6.402, 13.975], [5.392, 4.07, 13.529], [0.761, 3.006, 15.237], [7.243, 6.509, 12.775], [3.832, 5.351, 19.82], [8.693, 2.712, 16.57], [3.957, 0.232, 18.78], [1.721, -0.054, 16.752], [7.374, 0.94, 16.641], [7.604, 0.822, 18.833], [10.018, 3.234, 13.584], [9.048, 6.891, 14.024], [4.159, 1.479, 20.519], [3.357, 4.947, 12.322], [4.594, 7.576, 12.484], [6.167, 7.674, 17.402], [0.308, 1.7, 17.11], [4.36, 3.095, 18.762], [2.208, 6.747, 14.898], [6.47, 9.662, 16.495], [3.255, 9.173, 15.003], [0.352, 8.417, 19.025], [2.333, 9.461, 18.713]]}, "notes_on_the_results": {"known_limit": "Where our DFT code holds a lanthanide's 4f shell in the core, it uses pslibrary's PAW files with an added f projector. That projector was set by agreement with VASP, so a repeat in VASP isn't wholly independent. "}, "run_times": ["melt and quench of 2 cells with the learned potential PET-MAD, 64 runs (168 atoms): 2,068 to 5,717 s each on 4 vCPUs (AMD EPYC, Intel Xeon).", "r²SCAN relaxation in our DFT code, 128 runs (168 atoms): 324 to 1,745 s each on 16 vCPUs (AMD EPYC, Intel Xeon).", "HSE06 single point in our DFT code, 4 runs (168 atoms): 558 to 1,203 s each on 16 vCPUs (AMD EPYC, Intel Xeon)."]}